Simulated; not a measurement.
{"formula": "B4C", "space_group": "R-3m", "property": "sound speeds, the Debye temperature, and rough estimates of the thermal conductivity", "method": {"name": "Christoffel's equation for sound, starting from the crystal as relaxed in vdW-DF-cx", "program": "VASP 6.6.1", "run_in": "vdW-DF-cx", "by_quantity": ["Debye temperature, longitudinal speed of sound, transverse speed of sound: vdW-DF-cx, from the elastic constants"], "in_general": "The elastic constants, from strained cells in the ground state's own method, give the speeds and the Debye temperature. Cahill's model gives the conductivity of a glass, and Slack's formula a rough one for the crystal, with no scattering calculated and the anharmonicity guessed from Poisson's ratio. In our test on 51 measured crystals, with r²SCAN's elastic constants, Slack's was typically off by a factor of 2.6, either way. The ground state's own program gives the stresses. Our own scripts fit the elastic constants to them, and apply the published formulas.", "caveats": ["This is the ideal B₁₂(CCC) structure that was first published. Real boron carbide has mostly B₁₁C icosahedra and C–B–C chains, and a model of that is calculated apart."]}, "values": {"longitudinal_sound_speed_of_a_polycrystal_in_km/s": 13.55, "shear_sound_speed_of_a_polycrystal_in_km/s": 8.3, "Debye_mean_of_the_sound_speeds_in_km/s": 9.12, "highest_sound_speed_in_any_direction_in_km/s": 14.41, "lowest_sound_speed_in_any_direction_in_km/s": 7.29, "acoustic_impedance_of_a_polycrystal_in_MRayl": 33.5, "Debye_temperature_from_the_elastic_constants_in_K": 1392, "least_lattice_thermal_conductivity_at_300_K_by_Cahill's_model_in_W/(m_K)": 1.88, "lattice_thermal_conductivity_at_300_K_by_Slack's_formula_in_W/(m_K)": 63.7}, "structure": {"cell": {"a": 5.642, "c": 12.115}, "sites": [["B", "18h", 0.1081, 0.8919, 0.3859], ["B", "18h", 0.1655, 0.8345, 0.1405], ["C", "3a", 0, 0, 0], ["C", "6c", 0, 0, 0.1103]], "relaxed_in": "vdW-DF-cx", "starting_structure": "a calculated one from the Materials Project"}, "notes_on_the_results": {"notes": ["Sound, from the elastic constants by VASP's vdW-DF-cx: in a polycrystal 13.55 km/s lengthwise and 8.30 in shear, from a bulk modulus of 227 GPa, a shear modulus of 170 GPa and a density of 2.47 g/cm³. Its acoustic impedance is 33.5 MRayl.", "The three waves' speeds in km/s are 14.11, 8.84 and 7.29 along a; 14.41, 7.48 and 7.48 along c. Over all directions they range from 7.29 to 14.41.", "Debye temperature: 1392 K, from a mean speed of 9.12 km/s, which is over the single crystal's directions and weights the slowest waves most.", "Cahill's model gives 1.88 W/(m K) at 300 K for the conductivity that its lattice would have as a glass, which is roughly the least that it could have.", "Slack's formula gives 64 W/(m K) at 300 K, for 15 atoms in the primitive cell and a Grüneisen parameter of 1.28, which is only guessed from Poisson's ratio, 0.20. No scattering of phonons was calculated."]}, "run_times": {"this_calculation": ["The learned potential PET-OMat, finite-difference Hessian to precondition DFT's relaxation, 5 runs (15 atoms): 11 to 14 s each on 4 vCPUs, summing to 62 s.", "VASP, vdW-DF-cx relaxation in a fixed cell for the elastic constants, 5 runs (15 atoms, 175 k-points): from 60 s (2 steps) to 96 s (3 steps) on 32 vCPUs (AMD EPYC), summing to 7.0 min.", "Together these used 3.8 vCPU-hours."]}}